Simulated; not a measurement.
{"formula": "Fr2NaCmBr6", "space_group": "Fm-3m", "property": "band gap", "method": {"name": "HSE06, without phonons or spin–orbit coupling, but for the values that name the coupling", "program": "dft", "known_error": "We have no test on such magnets, and in our tests on four magnetic dioxides of actinides HSE06 missed the measured gap by 0.3 eV on average."}, "notes": ["That is with the moments along c, and is only an estimate, since a magnet's band edges may be other states in the two methods.", "The remaining notes are on the crystal's structure and ground state.", "Nearly all the compounds of Cm and Fr from which the hull is built are copies of like elements' compounds, so a missing competing phase is likelier than usual.", "r²SCAN+rVV10 can choose the wrong magnetic order, or give one to a crystal that really has none."], "caution": "The crystal's structure or ground state is in some doubt; see the notes after the results.", "structure": {"cell": {"a": 11.361}, "sites": [["Fr", "8c", 0.25, 0.25, 0.25], ["Na", "4a", 0, 0, 0], ["Cm", "4b", 0.5, 0.5, 0.5], ["Br", "24e", 0.2509, 0, 0]], "relaxed_in": "r²SCAN+rVV10", "starting_structure": "a guess, made by putting other elements into another crystal's structure, with its cell estimated from like compounds, by learned potentials and a fit to DFT's volumes"}, "values": {"band_gap_eV": 5.34, "gap_type": "direct", "valence_top_at": "Γ", "conduction_bottom_at": "Γ", "least_direct_gap_eV": 5.34, "band_gap_with_spin_orbit_eV": 5.04}, "ground_state": {"method": "r²SCAN+rVV10", "program": "dft", "energy_above_hull_meV_per_atom": 0, "band_gap_eV": 3.65, "band_gap_with_spin_orbit_eV": 3.34, "magnetic_order": "ferromagnetic", "kind_of_order_is_decided_in_this_method": false}, "notes_on_the_results": {"notes": ["Both edges belong to the majority spin.", "The gap with spin–orbit coupling is HSE06's, less the 0.30 eV that the coupling takes from the gap in r²SCAN+rVV10 on this structure.", "The remaining notes are on the crystal's structure and ground state.", "The magnetic order is undecided, since the lowest states are too close to rank with confidence. The spins lie 8.0 Å or more apart and hardly couple, so they would be paramagnetic at all but the lowest temperatures.", "The gap depends on the order: in r²SCAN+rVV10 and on the same k-points, another state, with opposed spins and no net moment, has a gap that is 0.09 eV wider."]}, "run_times": {"this_property": ["HSE06 single point with band energies (10 atoms, 16 k-points, bands at 2 k-points, spin-polarised): 2.6 min on 16 vCPUs (Intel Xeon)."]}}